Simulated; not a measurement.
{"formula": "Tb6Br7", "space_group": "C2/m", "property": "magnetic ground state among collinear orders", "method": {"name": "r²SCAN+rVV10", "program": "our DFT code", "known_error": "On oxides and halides that come out as metals without a U in our tests, it told rightly whether a magnet has a net moment or is an antiferromagnet in 25 of 44, and gave moments to 32 of 38 that have no magnetic order. Its competing phases and elements may have used one too. Put on one zero, their energies agreed within 0.13 meV per atom in nine of ten, but about one magnetic run in fifty ended in another state."}, "notes": ["The moments are spins alone, and a site's is that within a sphere whose radius is about 0.4 of its atom's shortest bond.", "A label such as Tb1 counts that element's sites, in the structure's order.", "Tb is calculated as trivalent, with its 4f electrons held in the core, so their moment and levels are left out. Its PAW file is pslibrary's, regenerated with an added f projector that was set by agreement with VASP.", "Without a U, r²SCAN+rVV10 can turn an insulating oxide or halide with moments into a metal.", "r²SCAN+rVV10 can give a metal moments that are too large, or that the real one lacks, and can choose the wrong order."], "caution": "Some of these results are doubtful; see the notes after them.", "values": {"magnetic_order_without_4f_moments": "antiferromagnetic", "kind_of_order_is_decided_in_this_method": true, "net_moment_without_4f_moments_μB_per_formula_unit": 0.0, "site_moments_without_4f_moments_μB": {"Tb1": [0.14, -0.14], "Tb2": [0.28, -0.28], "Tb3": [0.19, -0.19]}, "list_of_orders": [{"order": "spins opposed in all of the Tb2–Tb2 pairs at 4.81 Å (0.3 μB on only half of the Tb)", "energy_meV_per_magnetic_atom": -2.1}, {"order": "another order (0.3 μB on only half of the Tb)", "energy_meV_per_magnetic_atom": -0.3}, {"order": "parallel spins (0.3 μB on only half of the Tb)", "energy_meV_per_magnetic_atom": 0}, {"order": "the ground state's order (spins opposed in none of the Tb3–Tb3 pairs at 4.63 Å, all of the Tb2–Tb2 pairs at 4.81 Å, all of the Tb2–Tb3 pairs at 6.00 Å, none of the Tb3–Tb3 pairs at 6.00 Å and all of the Tb2–Tb3 pairs at 6.09 Å)", "energy_meV_per_magnetic_atom": 0.8}, {"order": "spins opposed in all of the Tb3–Tb3 pairs at 4.63 Å, all of the Tb2–Tb2 pairs at 4.81 Å, all of the Tb2–Tb3 pairs at 6.00 Å, all of the Tb3–Tb3 pairs at 6.00 Å and all of the Tb2–Tb3 pairs at 6.09 Å", "energy_meV_per_magnetic_atom": 4.4}]}, "structure": {"cell": {"a": 21.132, "b": 3.791, "c": 11.585, "beta": 124.27}, "sites": [["Tb", "4i", 0.1788, 0, 0.858], ["Tb", "4i", 0.2711, 0, 0.3381], ["Tb", "4i", 0.3754, 0, 0.9425], ["Br", "2a", 0, 0, 0], ["Br", "4i", 0.1064, 0, 0.5548], ["Br", "4i", 0.3334, 0, 0.6537], ["Br", "4i", 0.4512, 0, 0.2345]], "relaxed_in": "r²SCAN+rVV10", "starting_structure": "a calculated one from the Materials Project"}, "ground_state": {"method": "r²SCAN+rVV10", "program": "our DFT code", "energy_above_hull_meV_per_atom": 58}, "notes_on_the_results": {"notes": ["By their coarse meshes of k-points, the list's energies can be several meV off.", "Its only moments lie outside the 4f shells of Tb. The real crystal's order would be set by the 4f moments, which are left out.", "Spins are parallel out to 4.65 Å, and opposed in all of the Tb2–Tb2 pairs at 4.71 Å and in none of the Tb3–Tb3 pairs at 6.00 Å. The spins form (1 0 −1) layers 1.6 to 4.2 Å apart, two up and two down. The pairs that Br bridges at over 140° are Tb–Br–Tb at 6.00 Å (180°), all parallel; and Tb–Br–Tb at 6.04 Å (174°), all opposed.", "This is the lowest state found from 11 collinear starts. The list's distances and energies, per magnetic atom, are from rougher runs with fewer k-points, on the structure relaxed from parallel spins. With the two compared states relaxed and with the full k-points, this state lies 6.4 meV per magnetic atom below parallel spins. The order that is lowest in the list ends 4.1 meV per magnetic atom above this one. The list leaves out further states, from +4.0 up. The atoms that count as magnetic here are 2/3 of the Tb."]}}